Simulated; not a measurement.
{"formula": "AgCuHgSiS4", "space_group": "I-4", "property": "point defect", "of": {"defect": "Ag vacancy"}, "method": {"name": "r²SCAN supercell at one k-point, searched from several starting structures in PBEsol, corrected for its size, and set against HSE06's band edges", "program": "VASP 6.6.1, with our DFT code for the band edges and the permittivity, and pydefect 0.10.1 for the correction", "known_error": "This sort of defect wasn't checked systematically, but donors' levels deeper than 0.1 eV were 0.4 eV from measured ones on average, and anion vacancies' 0.6 eV; formation energies were 0.5 eV off for Schottky and Frenkel pairs, nearly all in halides, and a like calculation of neutral oxygen vacancies was 0.8 eV off."}, "notes": ["Charges from +1 to −1 were calculated, in a supercell of 48 atoms whose images lie 10.3 Å apart. There, at one mean-value k-point, away from Γ, VASP relaxed eight defect structures with PBEsol, and then, with r²SCAN, the best at each charge that the defect held. A relaxation stops, often at its first step in the second functional, once it is predicted to gain under 4 meV more in the first or 8 meV in the second, and that gain is counted. One that runs out of steps may have up to 50 meV left. The size correction (after Kumagai and Oba) uses a static permittivity of 10.4 to 15.5 by axis.", "Only the nearest neighbours are listed, so longer bonds may be left out.", "The remaining notes are on the crystal's structure and ground state.", "r²SCAN puts Cu's and Ag's filled d levels too high, so such a compound's gap is typically 0.6 to 1.1 eV too narrow, and can close."], "values": {"host_band_gap_eV": 1.46, "stable_charges": [0, -1], "transition_levels": [{"charges": "0/-1", "above_valence_band_eV": 0.06, "below_conduction_band_eV": 1.4, "kind": "shallow acceptor"}], "formation_energy_with_fermi_level_at_valence_band_top_eV": {"+1": 1.67, "0": 1.06, "-1": 1.12}, "formation_energy_with_fermi_level_in_mid_gap_eV": 0.39, "growth_for_these_energies": {"favours_the_defect": "most", "chemical_potentials_from_elements_at_0_K_eV": {"Ag": -0.1}, "in_equilibrium_with": ["the phases into which the crystal would decompose, in its place", "solid Ag₂HgSiS₄ (structure by analogy)", "solid Cu₂HgSiS₄ from the Materials Project", "solid HgS from the Materials Project", "solid SiS₂ from the Materials Project", "solid Cu₃SiS₄ from Alexandria"]}, "opposite_growth": {"chemical_potentials_from_elements_at_0_K_eV": {"Ag": -0.06}, "in_equilibrium_with": ["the phases into which the crystal would decompose, in its place", "elemental Hg", "solid Ag₂HgSiS₄ (structure by analogy)", "solid Cu₂HgSiS₄ from the Materials Project", "solid Cu₃SiS₄ from Alexandria"], "adds_to_formation_energy_eV": 0.04}}, "structure": {"cell": {"a": 5.574, "c": 10.657}, "sites": [["Ag", "2a", 0, 0, 0], ["Cu", "2b", 0, 0, 0.5], ["Hg", "2c", 0, 0.5, 0.25], ["Si", "2d", 0, 0.5, 0.75], ["S", "8g", 0.197, 0.2662, 0.6277]], "relaxed_in": "r²SCAN", "starting_structure": "a calculated one from the Open Quantum Materials Database"}, "ground_state": {"method": "r²SCAN", "program": "our DFT code", "energy_above_hull_meV_per_atom": 7, "magnetic_order": "none"}, "notes_on_the_results": {"notes": ["Aligned by the mean electrostatic potential, HSE06's valence-band top lies 0.65 eV below r²SCAN's, and its conduction-band bottom 0.20 eV above r²SCAN's, whose gap is 0.62 eV with the supercell's settings. These values leave out spin–orbit coupling, which narrows the ground state's gap by 0.03 eV. Unless it is said below, a deep level stays put while those edges move, so its depth changes by that edge's shift.", "The level (0/−1) is shallow: no deeper state of its hole was found by a search that began in PBEsol, and a hydrogen-like model with a calculated band mass of 0.84 free-electron masses binds it by roughly 0.062 eV. No positive state was found to be stable in the gap (though the crossing (+1/−1) lies only 0.28 eV inside the valence band).", "At a charge of −1, its 4 nearest S (at first 2.53 Å away) move about 0.15 Å inwards.", "At a charge of +1 it or the atoms near it can rearrange, but the best such structure that was found misses being stable by 0.62 eV where it comes nearest: one S atom nearby moves 1.4 Å towards the site, and then has 1 S at 2.14 Å, 1 Cu at 2.26 Å and 1 Hg at 2.53 Å.", "These energies put the crystal 7 meV per atom above its competing phases of other formulas, which is within the functional's error, so it is taken as level with them, which narrows the chemical potentials' range or fixes them.", "With the Fermi level less than 0.34 eV below the conduction-band bottom its energy is below zero, so it would form until it had pushed the Fermi level back."]}, "run_times": {"this_property": ["Our DFT code, r²SCAN single point (8 atoms, 4×4×4 k-mesh): 6 s on 4 vCPUs (AMD EPYC).", "Our DFT code, HSE06 single point with band energies (8 atoms, 5×5×5 k-mesh, bands at 2 k-points): 60 s on 16 vCPUs (AMD EPYC).", "Our DFT code, r²SCAN single point with band energies (8 atoms, 128 k-points, bands at 4 k-points): 11 s on 4 vCPUs (AMD EPYC).", "Our DFT code, r²SCAN DFPT Γ-point phonons, permittivity and Born charges with their ground state (8 atoms, 245 k-points, 980-point k-mesh for the density and further k-points of its own for the field's response): 62 s on 16 vCPUs (AMD EPYC).", "pydefect, finite-size charge corrections, 7 runs: 2 s each on 4 vCPUs, summing to 14 s.", "Its runs, timed or not, include those on the perfect crystal, and any on an element, but not those behind its hull of competing phases."]}}